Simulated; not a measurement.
{"formula": "RhSbAs", "space_group": "P2_1/c", "property": "point defect", "of": {"defect": "S on As's site"}, "method": {"name": "DD-RSH-CAM supercell at one k-point, with the atoms held where r²SCAN left them after a search in PBEsol, and corrected for its size", "program": "VASP 6.6.1, with our DFT code for the band gap and the permittivities, and pydefect 0.10.1 for the correction", "known_error": "Seventeen donors' levels were 0.19 eV from measured ones on average, but the six deeper than 0.1 eV were 0.4 off and the worst 1.7."}, "notes": ["Only the nearest neighbours are listed, so longer bonds may be left out."], "caution": "Some of these results are doubtful; see the notes after them.", "values": {"host_band_gap_eV": 0.37, "stable_charges": [1, 0], "further_charges_may_be_stable": true, "transition_levels": [{"charges": "+1/0", "above_valence_band_eV": null, "below_conduction_band_eV": null}]}, "structure": {"cell": {"a": 6.384, "b": 6.352, "c": 6.433, "beta": 114.83}, "sites": [["Rh", "4e", 0.2152, 0.008, 0.2062], ["Sb", "4e", 0.3445, 0.6285, 0.134], ["As", "4e", 0.1524, 0.1368, 0.8252]], "relaxed_in": "r²SCAN", "starting_structure": "a calculated one from the Materials Project"}, "ground_state": {"method": "r²SCAN", "program": "our DFT code", "energy_above_hull_meV_per_atom": 0, "magnetic_order": "none"}, "notes_on_the_results": {"notes": ["Those differ slightly, which adds to the error of any difference between the runs, and can by itself fail a check.", "Charges from +1 to −1 were calculated, in a supercell of 72 atoms whose images lie 11.7 Å apart. There, at one mean-value k-point, away from Γ, VASP relaxed ten defect structures with PBEsol, and then, with r²SCAN, the best at each charge that the defect held. A relaxation stops, often at its first step in the second functional, once it is predicted to gain under 4 meV more in the first or 8 meV in the second, and that gain is counted. One that runs out of steps may have up to 50 meV left. The size correction (after Kumagai and Oba) uses a static permittivity of 29 to 31 by axis, from our DFT code's perturbation theory with r²SCAN. That functional gives this crystal a direct gap of only 0.50 eV, so the permittivity is a rough one, from a coarse k-mesh that avoids the points of high symmetry.", "VASP then ran DD-RSH-CAM on three of the defect's structures and on the perfect cell, with the atoms held. Those are the states that were stable in r²SCAN or might become so, and the hybrid hasn't tested any other charge. The valence-band top is the perfect cell's highest level, moved by r²SCAN's step from its k-point to the true top, and the gap of 0.4 eV is DD-RSH-CAM's by our DFT code. These values leave out spin–orbit coupling, which narrows the ground state's gap by 0.03 eV. DD-RSH-CAM's share of exact exchange falls from 100% at short range to 4% at long range, which is the inverse of the crystal's electronic permittivity, and is half way between at 0.4 Å. Where a band edge is made of d levels whose shell isn't full, DD-RSH-CAM's gap can be far too wide: by 1 to 3 eV in the monoxides from MnO to NiO (Liu et al., 2020, J. Phys.: Condens. Matter 32, 015502). In our tests it is 0.7 eV too wide in TiO₂, whose shell is empty, and in LiCoO₂, whose cobalt has no moment, it is 6.5 eV where HSE06 gives 4.2.", "A carrier is widely spread in the hybrid. In so small a cell its exchange with itself and the size correction then make its level too deep, so that isn't settled. In our tests such acceptors came out 0.15 to 0.35 eV deeper than measured.", "A charge of −1 isn't counted, since its last carriers may belong to the host, and stay near the defect only in so small a cell. But it may be a real state of the defect.", "As the Fermi level rises through the gap, the defect's charge seems to go from +1 to 0, then −1. (+1/0) isn't settled, and came out 0.32 eV above the valence-band top and 0.05 eV below the conduction-band bottom. (0/−1) isn't settled, and came out 0.36 eV above the valence-band top and 0.01 eV below the conduction-band bottom.", "Counting from the valence-band top, the study from r²SCAN's energies, in HSE06's gap of 0.6 eV, has (+1/0) shallow, under 0.01 eV from the conduction-band bottom by a hydrogen-like model.", "At a charge of +1, it has 3 Rh at 2.35 to 2.45 Å and 1 Sb at 2.64 Å, where As had 3 Rh at 2.46 Å and 1 Sb at 2.67 Å. At a charge of 0, with one unpaired electron and 36% of the atoms' spin on two Rh and one S, it has 3 Rh at 2.41 to 2.47 Å and 1 Sb at 2.62 Å, where As had 3 Rh at 2.46 Å and 1 Sb at 2.67 Å. At a charge of −1, it has 3 Rh at 2.48 Å and 1 Sb at 2.60 Å, where As had 3 Rh at 2.46 Å and 1 Sb at 2.67 Å.", "At a charge of 0 a carrier has a wide orbital, which in so small a cell gains up to 0.07 eV too much by exchange with itself, so it may be bound that much less.", "At a charge of −1 the extra electrons spread widely from each of the search's usual starting structures that settled in PBEsol, whose conduction band lies too low. So four distorted starting structures were relaxed again at a k-point where that band lies 0.27 eV higher. None gave a settled structure with those electrons localised in the gap. A DX centre isn't ruled out.", "The remaining notes are on the crystal's structure and ground state.", "In r²SCAN, a gap as narrow as this crystal's is often half the real one, or less."]}, "run_times": {"this_property": ["Our DFT code, r²SCAN DFPT permittivity and Born charges with their ground state (12 atoms, 180 k-points, 810-point k-mesh for the density and further k-points of its own for the field's response): 2.5 min on 16 vCPUs (AMD EPYC).", "Our DFT code, RPA@r²SCAN dielectric matrix at one q-point with its ground state (12 atoms, 4 k-points, 988 empty bands, 150 eV screening cutoff): 38 s on 16 vCPUs (AMD EPYC).", "Our DFT code, DD-RSH-CAM single point (12 atoms, 72 k-points): 3.0 min on 16 vCPUs (AMD EPYC).", "Our DFT code, DD-RSH-CAM's screened stand-in single point with band energies (12 atoms, 72 k-points, bands at 8 k-points): 5.2 min on 16 vCPUs (AMD EPYC).", "Our DFT code, r²SCAN single point (12 atoms, 40 k-points): 6 s on 4 vCPUs (AMD EPYC 9R45).", "Our DFT code, HSE06 single point with band energies (12 atoms, 72 k-points, bands at 8 k-points): 3.7 min on 16 vCPUs (AMD EPYC).", "Our DFT code, r²SCAN single point with band energies (12 atoms, 90 k-points, bands at 4 k-points): 15 s on 4 vCPUs (AMD EPYC).", "Our DFT code, r²SCAN DFPT permittivity and Born charges with their ground state (12 atoms, 36 k-points): 2.7 min on 16 vCPUs (AMD EPYC).", "Our DFT code, r²SCAN DFPT Γ-point phonons with their ground state (12 atoms, 36 k-points): 12 min on 16 vCPUs (AMD EPYC).", "pydefect, finite-size charge corrections, 12 runs: 2 to 3 s each on 4 vCPUs, summing to 30 s.", "Its runs, timed or not, include those on the perfect crystal, and the semilocal search for the defect's structures."]}}